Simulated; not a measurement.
{"formula": "Cs2VTe3", "space_group": "Cmcm", "property": "effective masses", "method": {"name": "r²SCAN+rVV10 without spin–orbit coupling or phonons, as the bare bands' conductivity masses, averaged over each edge's carriers at 300 K", "program": "The DFT code and BoltzTraP2 26.3.1", "known_error": "We have no test on magnets, whose masses depend strongly on the functional."}, "notes": ["A carrier's mass is the harmonic mean over directions.", "The distance to the next band is the least at one k-point, among the states within 0.1 eV of the edge.", "The masses are averaged over magnetic domains.", "The moments are held in their order, which a real crystal may have lost at 300 K. Another order, even of nearly the same energy, can halve or double a heavy mass.", "Values are capped at 50 mₑ. A heavier mass is only rough, and the interpolation's noise can make it far too light.", "The remaining notes are on the crystal's structure and ground state.", "Without a U, the gap in r²SCAN+rVV10 of a compound with moments on an open d shell can be several times too narrow.", "r²SCAN+rVV10 can choose the wrong magnetic order, or give one to a crystal that really has none."], "caution": "Some of these results are doubtful; see the notes after them.", "structure": {"cell": {"a": 13.196, "b": 10.11, "c": 7.327}, "sites": [["Cs", "8g", 0.1526, 0.1709, 0.25], ["V", "4c", 0, 0.5862, 0.25], ["Te", "4c", 0, 0.8361, 0.25], ["Te", "8e", 0.3664, 0, 0]], "relaxed_in": "r²SCAN+rVV10", "starting_structure": "a calculated one from the Open Quantum Materials Database"}, "values": {"electron_mass_mₑ": 1.8, "electron_masses_by_direction_mₑ": {"along c": 0.62, "along a": 23, "along b": 39}, "electron_density_of_states_mass_mₑ": 3.1, "effective_density_of_conduction_states_at_300_K_per_cm3": 1.3e+20, "distance_to_the_next_conduction_band_of_its_spin_eV": 0.12, "hole_mass_mₑ": 0.83, "hole_masses_by_direction_mₑ": {"along c": 0.28, "along a": "over 50", "along b": "over 50"}, "hole_density_of_states_mass_mₑ": 4.1, "effective_density_of_valence_states_at_300_K_per_cm3": 2.1e+20, "distance_to_the_next_valence_band_of_its_spin_eV": 0.0}, "ground_state": {"method": "r²SCAN+rVV10", "program": "dft", "energy_above_hull_meV_per_atom": 14, "magnetic_order": "antiferromagnetic", "kind_of_order_is_decided_in_this_method": false}, "notes_on_the_results": {"notes": ["Holes: 0.28 mₑ along c, 310 along a and 390 along b, with a harmonic mean of 0.83. Their density-of-states mass, with all bands and valleys, is 4.07 mₑ. At the edge's own wavevector, the next band of its spin lies 0.03 eV lower. Among the states within 0.1 eV of the edge, that vertical distance falls to zero.", "The gap of these bands, 0.40 eV, is well under HSE06's, 0.72, but HSE06 can overstate the gaps of such compounds, so either may be the nearer.", "The real crystal may be a metal, without these band edges.", "The magnetic cell is twice as large as the crystal's primitive cell. That folds the bands, so the next band can be the same one, brought from another wavevector.", "The remaining notes are on the crystal's structure and ground state.", "The magnetic order is undecided, since the lowest states are too close to rank with confidence.", "The gap depends on the order: in r²SCAN+rVV10 and on the same k-points, another state, with a net moment of 1.0 μB per formula unit, has a gap that is 0.05 eV narrower.", "The ground state's band edges weren't searched for again with spin–orbit coupling, so its gap with that may be too wide."]}, "run_times": {"this_property": ["r²SCAN+rVV10 single point with band energies, 7 runs (24 atoms, 48 k-points, spin-polarised): from 40 s (bands at 1 k-point) to 11 min (bands at 320 k-points) on 16 vCPUs (Intel Xeon), summing to 34 min.", "BoltzTraP2, band interpolation and Boltzmann transport (24 atoms, 18 bands, 635 irreducible k-points): 14 s on 4 vCPUs (AMD EPYC).", "Together these used 9.0 vCPU-hours."]}}